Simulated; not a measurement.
{"formula": "SrMg3Zn2", "space_group": "C2/m", "property": "relaxed structure and formation energy", "method": {"name": "r²SCAN", "program": "dft", "known_error": "On alloys and other crystals with few anions or none in our tests, it missed measured formation enthalpies by 0.05 eV per atom and volumes by 1.5% on average. Its competing phases and elements may have used any of our builds. Put on one zero, their energies agreed within 0.13 meV per atom in nine of ten, but about one magnetic run in fifty ended in another state."}, "notes": ["A learned potential took the relaxation's first steps, and DFT finished it. No distortion of lower symmetry was looked for, except any that an order of spins or orbitals brings, so the crystal may be unstable against one.", "The hull is built from a list of measured and predicted phases of these elements, in the same method. Most of those were relaxed by a learned potential and then loosely by DFT, which in a few left the potential's cell as it was.", "The states at the Fermi level are averaged over about 0.1 eV.", "A label such as Mg1 counts that element's sites, in the structure's order.", "The formation energy is relative to fcc Sr (ferromagnetic in r²SCAN, unlike the real metal; the moments lower that metal by about 8 meV per Sr atom), hcp Mg and hcp Zn."], "structure": {"cell": {"a": 16.797, "b": 4.551, "c": 8.437, "beta": 116}, "sites": [["Sr", "4i", 0.1512, 0, 0.0695], ["Mg", "4i", 0.0385, 0, 0.3621], ["Mg", "4i", 0.3178, 0, 0.5552], ["Mg", "4i", 0.4054, 0, 0.3174], ["Zn", "4i", 0.1901, 0, 0.6813], ["Zn", "4i", 0.4836, 0, 0.8442]], "relaxed_in": "r²SCAN", "before_relaxation": {"source": "a calculated one from the Alexandria database", "space_group": "C2/m", "cell": {"a": 17.353, "b": 4.434, "c": 8.568, "beta": 116.29}, "sites": [["Sr", "4i", 0.149, 0, 0.0676], ["Mg", "4i", 0.0417, 0, 0.3708], ["Mg", "4i", 0.318, 0, 0.5552], ["Mg", "4i", 0.4038, 0, 0.3116], ["Zn", "4i", 0.1957, 0, 0.6887], ["Zn", "4i", 0.4829, 0, 0.8429]]}}, "values": {"formation_energy_eV_per_atom": -0.136, "energy_above_hull_meV_per_atom": 19, "cohesive_energy_eV_per_atom": 1.78, "band_gap_eV": 0.0, "states_at_fermi_level_per_eV_per_atom": 0.54, "unenhanced_sommerfeld_coefficient_mJ_per_K2_per_mol_of_atoms": 1.28, "density_g_per_cm3": 3.34, "volume_Å3_per_atom": 24.15, "magnetic_order": "none", "dimensions_of_bonding": 3, "is_polar": false, "nearest_neighbours_Å": {"Zn–Zn": 2.44, "Mg–Zn": 2.75, "Sr–Zn": 3.43}, "neighbours": {"Sr": "7 Zn at 3.43 to 3.61 Å and 8 Mg at 3.64 to 3.84 Å", "Mg1": "3 Zn (1 at 2.78 and 2 at 2.79 Å), 7 Mg at 3.10 to 3.34 Å and 2 Sr at 3.64 and 3.71 Å [1 more Zn at 3.69 Å]", "Mg2": "4 Zn (2 at 2.78 and 2 at 2.99 Å), 5 Mg (1 at 2.96, 2 at 3.06 and 2 at 3.16 Å) and 3 Sr (2 at 3.75 and 1 at 3.82 Å)", "Mg3": "3 Zn (1 at 2.75 and 2 at 2.79 Å), 6 Mg at 2.96 to 3.34 Å and 3 Sr (2 at 3.74 and 1 at 3.84 Å)", "Zn1": "6 Mg (2 at 2.78, 2 at 2.79 and 2 at 2.99 Å) and 3 Sr (2 at 3.43 and 1 at 3.61 Å)", "Zn2": "1 Zn at 2.44 Å, 4 Mg (1 at 2.75, 1 at 2.78 and 2 at 2.79 Å) and 4 Sr (2 at 3.47 and 2 at 3.50 Å)"}, "lowest_mixture_of_other_formulas": [{"formula": "SrMg2Zn2", "space_group": "I4/mmm", "share_of_atoms": 0.714, "formation_energy_eV_per_atom": -0.178, "structure_is_from": "OQMD"}, {"formula": "SrMg9Zn2", "space_group": "I4_1/amd", "share_of_atoms": 0.286, "formation_energy_eV_per_atom": -0.096, "structure_is_from": "Alexandria"}], "energy_above_that_mixture_meV_per_atom": 19}, "notes_on_the_results": {"notes": ["Another structure of this formula, one from Alexandria in space group P6/mmm, lies 19 meV per atom below the crystal. That structure has a formation energy of −0.154 eV per atom and 23.6 Å³ per atom, and is listed with 18 atoms in its primitive cell. On its own mesh of k-points, that structure's gap is zero in r²SCAN.", "No lower state came from starting with parallel spins."]}, "run_times": {"relaxation_and_ground_state": ["The learned potential PET-MAD, first guess at the structure, which DFT may not use (12 atoms): 11 s on 4 vCPUs (Intel Xeon).", "r²SCAN single point, 2 runs (12 atoms): 48 s (135 k-points, light settings) and 60 s (36 k-points, spin-polarised) on 4 vCPUs (Intel Xeon).", "r²SCAN single point, 3 runs (12 atoms): from 10 s (135 k-points, spin-polarised, light settings) to 15 s (384 k-points) on 16 vCPUs (AMD EPYC), summing to 38 s.", "r²SCAN relaxation, 2 runs (12 atoms, 6 steps): 14 s (135 k-points) and 28 s (384 k-points) on 16 vCPUs (AMD EPYC).", "r²SCAN single point with band energies (12 atoms, 200 k-points, bands at 214 k-points): 13 s on 16 vCPUs (AMD EPYC).", "Together these used 33 vCPU-minutes."]}}